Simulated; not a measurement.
{"step": "Al(EtCp)Cl* → AlCl* + (EtCp)*", "abbreviations": {"EtCp": "ethylcyclopentadienyl, C7H9"}, "face": "NiAl(110)", "about": "Part of a network of reactions for the thermal atomic layer deposition of NiAl on itself. The slab was cut from the crystal at rev-vdW-DF2's lattice (a = 2.881 Å), and is 6.2 Å thick, with its lowest 50% of atoms held and Al and Ni outermost. In rev-vdW-DF2 it had the lowest surface energy of 8 endings of 5 low-index faces that aren't polar, each in its smallest cell, at chemical potentials midway between those of the film's equilibria with its two neighbouring solids. In rev-vdW-DF2's tests of this slab with Cl, CO and an adatom, a finer k-mesh than the energies' moved an energy of adsorption by up to 0.02 eV (1.2%), a wider cell (where the site was the same) by 0.01 eV (1.1%), and more held layers by 0.04 eV (2.9%), where the percentages are of those energies' mean size.", "method": "Plane-wave PAW DFT in our DFT code. rev-vdW-DF2 made the structures and vibrations, from starts that learned potentials proposed, and r²SCAN+rVV10, optB88-vdW and RPBE are single points on those structures. optB88-vdW is close kin to rev-vdW-DF2, so their agreement shows little, and RPBE has no dispersion, so it binds large fragments too weakly. A star marks what is adsorbed. Each fragment is alone in its cell on a clean face, where a film that grows is crowded and rough. Energies are electronic, with no zero-point energy unless they say so. The slab is Al32Ni32, with its lowest 32 atoms held, in a cell of 0.94 nm² by 25 Å, with a dipole correction. Its k-mesh is 2×2 shifted for structures and 3×3 for energies, which are extrapolated from a Gaussian smearing of 0.2 eV. Each energy had a search for lower electronic states. rev-vdW-DF2's also tested for a magnet, and the other methods have spin only where it found one. Wavenumbers are with the slab held still, so by the reduced mass the stretch of a bond to one of its atoms is too low, by up to about half where that atom is much the lighter. Reactants and products are each at their lowest found, and apart, from runs that aren't among those timed here. Atoms count as bonded within 1.22 times the sum of their covalent radii plus 0.1 Å, and hollows of different stacking aren't told apart.", "search": "The learned potential PET-MAD began 32 scans, and refined the lowest, which it also tried at 24 other places. Another learned potential climbed from 32 copies of the lowest tops. DFT tried 5 of the lowest paths, and a lower one may exist. Moves between sites and conformers are taken to be faster than the step. One calculator jumped between all these structures, which is the likely cause of any warning on its trajectory's energy.", "known_errors": ["Against 15 barriers of small molecules on Ru, Rh, Ir and NiAl, derived from measurements (three are those of functionals that match molecular beams, one of them RPBE), the mean absolute error was 0.41 eV (46% of the mean size) in rev-vdW-DF2, 0.50 (55%) in r²SCAN+rVV10, 0.35 (39%) in optB88-vdW and 0.16 (18%) in RPBE. On average rev-vdW-DF2 put the 7 from the gas 0.56 eV (77%) too low, the 5 splittings on the surface 0.29 eV (31%) too low and the 3 recombinations 0.28 eV (22%) too high. In rev-vdW-DF2, 29 differences between them of over 0.2 eV (0.87 on average) were 58% off, and 86% had the right sign. So rev-vdW-DF2 missed our pass mark (0.2 eV and 25%, with differences under 50% off and 85% right in sign). RPBE met it. Trends between faces are barely tested. No measured case had a halogen, a precursor or a large ligand, or was on Mo or a silicide.", "In all 26 whole reactions that were checked against tabulated enthalpies (of metal halides, carbonyls and RuO₄), all four methods put the way from the gaseous precursor to the film too far uphill, by a mean 1.6 to 1.9 eV a molecule (47% to 57% of the mean size). Their spread doesn't show this error, and how it's shared among the steps is unknown.", "A random 162 steps were searched again on PET-MAD alone, about three times as hard and from another seed. In rev-vdW-DF2 its top was over 0.1 eV lower (about 14% of a typical barrier) in 24, and that much higher in 11. Only 10 of the lower ones were converged saddles that lead to the products, and those were at most 0.5 eV lower.", "As a test of the program alone, VASP made r²SCAN+rVV10 single points on the same structures for 1099 steps of smaller fragments without spin. Its barriers differed from our DFT code's by a mean 0.004 eV (0.6% of their mean size), and by at most 0.03."], "outcome": "The top is a saddle that was converged on DFT's forces, with a negative curvature along its mode. DFT relaxations from its two sides gave the structures before and after it. Those could stop at 0.05 eV/Å, so either may be a shelf and no true minimum.", "top_above_the_reactants_eV": {"rev-vdW-DF2": 0.49, "r²SCAN+rVV10": 0.44, "optB88-vdW": 0.55, "RPBE": 0.71, "range": "0.27 eV, 49% of their mean size (0.11 eV without RPBE)"}, "reaction_energy_eV": {"rev-vdW-DF2": 0.27, "r²SCAN+rVV10": 0.09, "optB88-vdW": 0.46, "RPBE": 0.52, "range": "0.43 eV, 128% of their mean size (0.37 eV without RPBE)", "signs": "agree"}, "rates": {"about": "By transition-state theory, at kT/h over the highest in free energy of the top and the two sides, with no tunnelling, diffusion or count of equivalent paths. Where two fragments meet, a constant is per site, and is to be multiplied by both coverages. The adsorbate's atoms vibrate harmonically on a rigid slab, with imaginary modes and those under 50 cm⁻¹ raised to that, which understates the entropy of what is loosely bound.", "°C": [200, 300, 400], "forward": {"rev-vdW-DF2_zero_point_change_to_the_top_eV": -0.04, "rev-vdW-DF2_prefactor_over_the_top_at_300_°C_per_s": "1.8e+12", "log10_rate_constant_per_s": {"rev-vdW-DF2": [7.5, 8.3, 8.9], "r²SCAN+rVV10": [8.0, 8.7, 9.3], "optB88-vdW": [6.8, 7.7, 8.4], "RPBE": [5.1, 6.4, 7.2], "range": [2.9, 2.3, 2.1], "range_without_RPBE": [1.2, 1.0, 0.9]}}, "backward": {"rev-vdW-DF2_zero_point_change_to_the_top_eV": -0.01, "rev-vdW-DF2_prefactor_over_the_top_at_300_°C_per_s": "5.0e+12", "log10_rate_constant_per_s": {"rev-vdW-DF2": [10.5, 10.9, 11.2], "r²SCAN+rVV10": [9.0, 9.7, 10.1], "optB88-vdW": [11.8, 11.9, 12.1], "RPBE": [10.7, 11.1, 11.3], "range": [2.8, 2.2, 2.0], "range_without_RPBE": [2.8, 2.2, 2.0]}}}, "in_rev-vdW-DF2": {"apart": {"Al(EtCp)Cl*": "Al to 2 Al and 2 Ni; Cl to 1 Al", "AlCl*": "Al to 2 Al and 2 Ni", "(EtCp)*": "C to 1 Al; C to 1 Ni (×2); C to 1 Al and 1 Ni (×2)"}, "along_the_path": {"before": {"eV_against_the_top_on_the_structures_mesh": -0.48, "parting_Al1–C16_Å": 2.14, "bonded": "Al to 2 Al and 2 Ni; Cl to 1 Al"}, "top": {"eV_against_the_top_on_the_structures_mesh": 0.0, "parting_Al1–C16_Å": 2.96, "bonded": "Al to 2 Al and 2 Ni; C to 1 Ni; C to 1 Al (×2)"}, "after": {"eV_against_the_top_on_the_structures_mesh": -0.01, "parting_Al1–C16_Å": 3.18, "bonded": "Al to 2 Al and 2 Ni; C to 1 Ni; C to 1 Al (×2)"}}, "at_the_top": {"bonds_to_the_slab_Å": {"Al1–Ni(s)": [2.35, 2.35], "Al1–Al(s)": [2.79, 2.82], "C10–Ni(s)": [2.17], "C12–Al(s)": [2.43], "C14–Al(s)": [2.52]}, "own_bonds_Å": {"C2–C6": 1.53, "C6–C9": 1.5, "C9–C10": 1.44, "C10–C12": 1.46, "C12–C14": 1.42, "C9–C16": 1.41, "C14–C16": 1.43, "Al1–Cl18": 2.14}, "bader_charge_e": 0.15, "bader_charges_e": {"Al1": 1.49, "C2": 0.03, "C6": 0.04, "C9": -0.04, "C10": -0.15, "C12": -0.27, "C14": -0.17, "C16": -0.13, "Cl18": -0.82}, "work_function_eV": {"clean": 4.89, "with_it": 4.53}, "d_band_centre_of_the_bonded_atoms_when_clean_eV": -1.53, "largest_move_of_a_slab_atom_Å": 0.16, "wavenumbers_cm-1": "24 39 48 67 77 99 113 123 139 165 193 199 217 242 335 409 512 552 584 632 722 750 770 774 809 852 893 966 975 1024 1038 1045 1052 1187 1191 1241 1292 1312 1347 1357 1372 1408 1441 1444 1461 2784 2915 2926 2956 2992 3014 3040 3100 3120", "structure_Å": "Al1 0.00 0.00 1.76; C2 3.98 -3.46 3.81; H3 4.77 -3.64 3.07; H4 4.44 -2.98 4.68; H5 3.58 -4.44 4.12; C6 2.86 -2.59 3.22; H7 2.03 -2.50 3.94; H8 2.44 -3.12 2.34; C9 3.31 -1.23 2.81; C10 4.53 -0.92 2.11; H11 5.43 -1.52 2.28; C12 4.61 0.54 2.03; H13 5.57 1.08 1.95; C14 3.44 1.08 2.61; H15 3.24 2.14 2.77; C16 2.65 -0.01 3.08; H17 1.77 0.09 3.71; Cl18 -0.86 0.18 3.71; Al(s) -1.70 1.23 -0.08; Al(s) 1.76 -1.26 -0.05; Ni(s) 0.83 1.14 -0.12; Ni(s) -0.75 -1.18 -0.12; Ni(s) 4.26 -1.20 -0.03; Al(s) 3.30 1.21 0.10"}}, "doubts": ["Some of these results are doubtful; see the notes after them."], "notes_on_the_results": {"doubts": ["On a rigid slab the saddle has no imaginary mode, so its lowest one is left out of the rates."]}, "run_times": ["a search for a fragment's poses with the learned potential PET-MAD (82 atoms): 935 s on 16 vCPUs (AMD EPYC).", "a search for a step's saddles with the learned potential PET-MAD (82 atoms): 1,687 s on 16 vCPUs (AMD EPYC).", "rev-vdW-DF2 search for a saddle and its ends in our DFT code, with the learned potential PET-MAD choosing the steps, 2 runs (82 atoms): 552 to 932 s each on 16 vCPUs (AMD EPYC).", "rev-vdW-DF2 relaxation of a slab in our DFT code (64 atoms): 23 s on 16 vCPUs (AMD EPYC).", "rev-vdW-DF2 single point on a slab in our DFT code, with a search for lower electronic states, 3 runs (64 to 82 atoms): 12 to 216 s each on 16 vCPUs (AMD EPYC).", "r²SCAN+rVV10 single point on a slab in our DFT code, with a search for lower electronic states, 2 runs (64 to 82 atoms): 68 to 334 s each on 16 vCPUs (AMD EPYC, Intel Xeon).", "optB88-vdW single point on a slab in our DFT code, with a search for lower electronic states, 2 runs (64 to 82 atoms): 25 to 64 s each on 16 vCPUs (AMD EPYC).", "RPBE single point on a slab in our DFT code, with a search for lower electronic states, 2 runs (64 to 82 atoms): 17 to 34 s each on 16 vCPUs (AMD EPYC).", "searches for saddles and their ends with a learned potential, and not DFT (82 atoms): 26 s on one shared H100.", "rev-vdW-DF2 force constants of an adsorbate by finite differences in our DFT code, 3 runs (82 atoms): 339 to 695 s each on 16 vCPUs (AMD EPYC)."]}